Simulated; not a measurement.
{"formula": "Zr8Al2C3N3", "space_group": "P-3m1", "property": "optical response and colour of a metal", "method": {"name": "r²SCAN", "program": "dft", "known_error": "In our tests on 21 metals, its reflectance near 633 nm missed the measured one by 4 percentage points in the median, but by 19 to 28 in copper, TiN and AuAl₂, and in an earlier test by 38 in VN."}, "notes": ["The spectrum is that of independent particles, without local fields or spin–orbit coupling. The free electrons' damping isn't calculated, but taken as 0.1 eV. The transitions between bands are smeared by 0.1 eV, and their lifetimes, which would smooth peaks and dips, are left out.", "A reflectance is a flat surface's at normal incidence, and the colour is that of its mirror reflection in daylight. They and ε are means over polarisations. The film is free-standing and has that mean ε, and the sunlight is AM1.5G. The sphere is far smaller than the wavelength, and a value for a range is a mean over photon energy.", "The lowest plasmon is taken as the first energy at which ε₁ rises through zero with an ε₂ under 2, or under 5 if that zero is sharp. The strongest peak of energy loss can lie far higher. Over 8 eV ε₁ often grazes zero, so the plasmon can be many eV wide, and another zero could have counted. Its energy hasn't been tested against measurement."], "values": {"unscreened_plasma_energy_of_free_electrons_eV": 2.62, "least_unscreened_plasma_energy_over_polarisations_eV": 1.94, "polarisation_of_plasmon_and_onset": "across c", "lowest_plasmon_eV": 15.6, "interband_onset_eV": null, "reflectance_percent": {"450 nm": 48, "550 nm": 58, "633 nm": 57, "650 nm": 57}, "permittivity_at_633_nm": {"ε1": -0.35, "ε2": 25}, "interband_ε2": {"0.5 eV": 52, "0.75 eV": 46, "1 eV": 33, "1.25 eV": 23, "1.5 eV": 22, "2 eV": 24, "3 eV": 11, "5 eV": 7.4}, "plasmonic_quality_−ε1/ε2_at_633_nm": 0.01, "colour_CIELAB": {"L*": 80, "a*": -2, "b*": 8, "C*": 9}, "sunlight_absorbed_by_an_opaque_piece_percent": 44, "daylight_through_a_10_nm_film_percent": 24, "width_of_hyperbolic_range_eV": 0.0, "absorption_of_a_small_sphere_in_water_um2_per_um3": {"400 to 700 nm": 18, "700 to 1350 nm": 5.2}, "mean_interband_ε2_from_800_to_2500_nm": 34}, "structure": {"cell": {"a": 3.3, "c": 25.03}, "sites": [["Zr", "2c", 0, 0, 0.1588], ["Zr", "2c", 0, 0, 0.3462], ["Zr", "2d", "1/3", "2/3", 0.0528], ["Zr", "2d", "1/3", "2/3", 0.4464], ["Al", "2d", "1/3", "2/3", 0.2537], ["C", "1a", 0, 0, 0], ["C", "2d", "1/3", "2/3", 0.8884], ["N", "1b", 0, 0, 0.5], ["N", "2d", "1/3", "2/3", 0.6038]], "relaxed_in": "r²SCAN", "starting_structure": "a calculated one from the Open Quantum Materials Database"}, "ground_state": {"method": "r²SCAN", "program": "dft", "energy_above_hull_meV_per_atom": 62, "magnetic_order": "none"}, "notes_on_the_results": {"notes": ["The free electrons' plasma energy is 2.62 eV (2.9 across c and 1.9 along c). The plasmon is given for light polarised across c, where the crystal conducts best. That polarisation's ε₁ first rises through zero at 1.27 eV, but with an ε₂ of 22 that is too damped to count as a plasmon. The lowest zero that is sharp, or has little loss, is the plasmon at 15.60 eV.", "For light polarised across c, the ε₂ of the transitions between bands is already over 1 at 0.3 eV, the lowest energy that is looked at, so no onset is given. A clear window, in which it stays under 1 just above the plasmon, is looked for only where the plasmon lies under 5 eV.", "At 633 nm, by axis, ε is −1.8 + 23i across c and 2.5 + 28i along c.", "The absorption of a small sphere of it in water has no strong, clear peak between 0.5 and 5 eV, but rises to 48 μm² per μm³ by 5 eV. The sphere's plasmon needs ε₁ near −3.5 and a small ε₂.", "From 0.48 eV to 1.27 eV, ε₁ is negative for one polarisation and positive for another, and that is the widest of several such stretches. But to count as hyperbolic it has to be larger in size than ε₂ in both, and no such range is 0.05 eV wide. Within that stretch it comes nearest at 0.84 eV, where ε is −8.5 + 41i across c and 15 + 44i along c."]}, "run_times": {"this_property": ["r²SCAN single point with independent-particle optics (16 atoms, 338 k-points, 179 bands, k·p interpolation between the k-points): 6.7 min on 4 vCPUs (Intel Xeon)."]}}